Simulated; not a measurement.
{"material": "amorphous Si₅₀B₂₆Al₂₄ oxide", "nominal_atomic_percent": {"Al": 8.73, "B": 9.45, "O": 63.64, "Si": 18.18}, "how_its_cells_were_made": "The learned potential PET-MAD-S 1.6 cooled 6 melts of about 99 atoms (starting temperature 3900 to 4500 K) at 110 to 120 K/ps, with its pressure corrected to DFT's, to 45% of their starting temperature, and then to 300 K in a few ps. VASP, in r²SCAN+rVV10 without spin, then relaxed each glass's atoms and volume at 0 K. Springs kept the hot anions from pairing. So fast a quench leaves more disorder than a real glass has, and the composition may really crystallise or unmix.", "caution": "Some of these results are doubtful; see the notes after them.", "cell": "Number 6 of 6. One cell's values scatter about the glass's.", "atoms_in_the_cell": {"Al": 9, "B": 9, "O": 63, "Si": 18}, "structure": {"method": "A learned potential's quench, last relaxed in r²SCAN+rVV10 by our DFT code.", "cubic_cell_side_angstrom": 11.152, "positions_angstrom": {"Al": [[5.69, 6.55, 8.6], [3.8, 0.04, 0.86], [0.61, 2.84, 9.64], [10.77, 9.5, 4.15], [3.65, 0.07, 7.21], [1.05, 3.82, 6.83], [7.89, 3.32, 5.87], [5.03, 3.5, 7.86], [9.68, 2.0, 8.16]], "B": [[0.98, 2.87, 4.02], [5.48, 6.6, 0.24], [5.67, 1.86, 2.23], [8.44, 8.92, 8.81], [2.33, 2.21, 0.6], [2.86, 0.96, 9.61], [10.12, 1.13, 11.1], [9.89, 4.67, 7.22], [8.72, 7.45, 3.47]], "O": [[3.36, 0.78, 5.63], [10.82, 4.7, 6.25], [8.07, 4.64, 2.01], [0.23, 2.72, 7.95], [6.63, 0.79, 10.78], [7.58, 3.18, 10.99], [4.19, 2.92, 4.28], [6.42, 2.74, 6.77], [9.29, 1.41, 2.68], [3.81, 0.36, 10.32], [6.15, 5.38, 0.41], [4.89, 7.1, 1.38], [8.88, 9.17, 7.55], [1.12, 8.89, 4.71], [5.33, 0.5, 1.96], [0.59, 1.66, 3.61], [1.28, 5.79, 1.44], [5.28, 7.61, 7.31], [0.79, 3.99, 3.31], [7.18, 9.92, 1.06], [5.24, 0.63, 7.74], [7.49, 0.03, 6.58], [1.71, 2.97, 5.29], [3.7, 3.11, 6.86], [8.32, 1.9, 5.02], [7.18, 5.67, 8.45], [2.02, 1.94, 10.34], [3.44, 9.55, 7.21], [7.64, 6.79, 3.38], [2.9, 7.2, 8.3], [2.55, 0.86, 8.34], [2.3, 3.52, 0.91], [7.37, 10.92, 3.53], [3.74, 9.53, 1.13], [9.89, 0.48, 7.45], [4.52, 5.15, 8.38], [7.71, 1.68, 8.66], [5.44, 7.19, 10.2], [7.79, 9.89, 9.55], [10.97, 10.49, 2.74], [7.92, 4.63, 4.78], [9.77, 8.09, 3.51], [1.93, 4.71, 7.98], [1.37, 6.39, 4.07], [5.47, 2.85, 9.41], [5.53, 9.12, 2.95], [9.01, 3.52, 7.26], [9.78, 5.59, 8.2], [2.76, 5.54, 10.35], [8.63, 7.7, 9.38], [3.25, 4.93, 2.93], [2.66, 1.23, 1.42], [4.86, 2.88, 1.86], [9.64, 10.19, 5.25], [9.17, 0.18, 0.08], [8.68, 5.5, 10.67], [3.16, 7.99, 3.17], [6.81, 2.15, 2.89], [0.43, 4.31, 10.48], [11.05, 1.35, 0.93], [3.15, 7.41, 5.71], [10.23, 1.89, 9.94], [5.76, 4.91, 3.37]], "Si": [[4.5, 3.95, 3.07], [2.2, 7.75, 4.46], [1.68, 5.31, 2.94], [8.56, 6.1, 9.16], [9.02, 10.55, 6.67], [3.33, 2.35, 5.51], [8.0, 1.27, 3.61], [6.39, 10.34, 2.4], [7.34, 5.12, 3.38], [2.95, 5.66, 8.74], [6.67, 1.14, 7.38], [6.79, 2.2, 9.99], [4.28, 8.4, 2.12], [3.73, 8.01, 7.11], [7.61, 4.7, 0.43], [1.66, 4.85, 0.17], [7.7, 10.73, 10.9], [10.81, 0.89, 2.5]]}}, "density": {"method": "The volume that VASP's r²SCAN+rVV10 gave after the learned potential's quench.", "known_error": "It was 4% from the measured density (root mean square) in 45 oxide glasses and dense films.", "g_per_cm3": 2.22}, "thermal_conductivity": {"method": "Calculated by the harmonic theory of Allen and Feldman, in r²SCAN+rVV10 without spin, by our plane-wave PAW DFT code. That relaxed the cell's atoms again at its volume, to 0.003 eV/Å, and found its force constants by perturbation theory, at 500 eV and Γ. They were interpolated to 4×4×4 wavevectors, with the long-ranged forces of the Born charges. A mode's diffusivity sums its couplings to the others by the heat flux, and we gave that sum's delta function a Gaussian's standard deviation of 1.6 meV, which is four spacings of the lower half of the modes. The modes have Bose–Einstein statistics, and the structure is frozen at every temperature. Anharmonicity, the long free paths of sound waves, any electrons' heat and a film's interfaces are left out.", "known_error": "It usually reads low, and it failed its check on films. For about 55 bulk oxide glasses at room temperature, it gave a median 0.8 of the measured value, and 0.65 to 1.1 for eight in ten. About a quarter of those were measured as diffusivities, which we multiplied by our own heat capacities. For 19 oxide and nitride films the median was 0.8 too, but that range was 0.5 to 1.6, and it predicted the changes between one laboratory's films no better than assuming none. In–Zn and In–Ga–Zn oxides read 0.45 to 0.75, and no oxide of Hf or Zr could be checked. Other temperatures are nearly unchecked, and the cold values can be much lower still, as Si₃N₄'s was at 100 K.", "at_300_k_w_per_m_k": 0.81, "along_x_y_and_z_at_300_k_w_per_m_k": [0.673, 0.85, 0.907], "by_temperature_w_per_m_k": {"100 K": 0.398, "150 K": 0.556, "200 K": 0.667, "250 K": 0.749, "300 K": 0.81, "400 K": 0.894, "500 K": 0.946, "600 K": 0.981}}, "dielectric_response": {"method": "Perturbation theory in r²SCAN+rVV10 by our DFT code, on a shifted 2×2×2 mesh, with the ions' part from the harmonic modes at Γ. One soft mode can dominate that part in a cell.", "known_error": "These weren't themselves checked against measurements. In 356 oxide cells both constants were a median 2% above those of a method in VASP, whose static constant erred by about 25% against measured oxides. That one was 1.6 to 1.8 times too high for five of nine films with much La or Zr, and only 0.4 to 0.6 of the four highest measured constants, those of Nb₂O₅, SrTa₂O₆, LaLuO₃ and a bismuth borate.", "electronic_dielectric_constant": 2.21, "static_dielectric_constant": 4.18, "mean_born_charges_e": {"Al": 2.68, "B": 2.11, "O": -1.59, "Si": 3.18}}, "notes_on_the_results": {"caution": ["In this cell, as last relaxed in r²SCAN+rVV10 by our DFT code, boron has only two neighbours within 2 Å at 1 of 9 sites. The learned potential's fast quench often leaves such atoms, which a real glass needn't have. In r²SCAN+rVV10, cells with them typically have a harmonic mode at 1,800 to 2,100 cm⁻¹, which cells without them lack."]}, "run_times": ["r²SCAN+rVV10 relaxation, perturbation theory with a field and Allen–Feldman sums in our DFT code (99 atoms): 405 s on 16 vCPUs (AMD EPYC)."]}